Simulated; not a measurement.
{"formula": "LaYFe2Si2", "space_group": "P4mm", "property": "orbital make-up of the electronic states", "method": {"name": "r²SCAN, with Löwdin's projections of the states", "program": "our DFT code", "known_error": "In our tests on 61 crystals, our DFT code and VASP agreed within 0.05 eV on a centre and 1 point on a share nine times in ten, but another choice of orbitals often changes a share by 10 to 60% of itself, and typically moves a centre by 0.1 eV, or by 0.3 for an early metal's d and 0.7 for a metal's p."}, "notes": ["Our DFT code projects the states on free atoms' orbitals, made orthogonal by Löwdin's method, and our own script averages over energy, so counts and shares are approximate.", "A shell's centre is the mean energy of the middle 80% of its filled states, over all its element's atoms, and its marks are the means around their 10% and 90% points. Its count includes its share of the bonds, so a formally empty shell has one too.", "Energies are from the Fermi level, and states are counted down to −12 eV, or −17 for La 5d, Y 4d and Si 3p. A shell may have gaps between its marks, so its centre is a mean and needn't be a level. Weight in a distant band can pull a mark far out, and the centre too.", "Densities of states are of both spins, and are converged to about 5%, except beside narrow peaks and in dips. Those at the Fermi level are averaged over about 0.1 eV, so beside a steep edge they take in its tail.", "The rest of the states lies in shells that aren't named, such as most elements' outer s, or in no orbital, as between the atoms. Most metals' empty p shells aren't projected on, so their neighbours' counts and shares take in part of that weight.", "The d shells of La and Y are wide enough to take in part of the neighbours' states, so their weight in the filled states and at the Fermi level can be too high.", "The f shell of La is empty in the free atom, so its count is mixed in from other states, and its weight in the filled states and at the Fermi level depends much on the projection.", "The remaining notes are on the crystal's structure and ground state.", "r²SCAN puts the magnetic metals Cr, Fe and Co too low in energy beside many of their compounds, so one that has been made can seem unstable, most of all where that element is among its competing phases.", "r²SCAN can give a metal moments that are too large, or that the real one lacks, and can choose the wrong order."], "caution": "The crystal's structure or ground state is in some doubt; see the notes after the results.", "structure": {"cell": {"a": 4.127, "c": 6.884}, "sites": [["La", "1a", 0, 0, 0], ["Y", "1b", 0.5, 0.5, 0.3636], ["Fe", "2c", 0.5, 0, 0.6643], ["Si", "1a", 0, 0, 0.4827], ["Si", "1b", 0.5, 0.5, 0.8437]], "relaxed_in": "r²SCAN", "starting_structure": "a calculated one from the Open Quantum Materials Database"}, "values": {"filled_shells": {"La 5d": {"electrons_per_atom": 2.4, "centre_eV": -2.18, "lower_mark_eV": -6.5, "upper_mark_eV": -0.3}, "La 4f": {"electrons_per_atom": 0.2, "centre_eV": -1.7, "lower_mark_eV": -4.7, "upper_mark_eV": -0.3}, "Y 4d": {"electrons_per_atom": 2.1, "centre_eV": -2.28, "lower_mark_eV": -6.7, "upper_mark_eV": -0.3}, "Fe 3d": {"electrons_per_atom": 6.8, "centre_eV": -2.52, "lower_mark_eV": -4.2, "upper_mark_eV": -0.7}, "Si 3p": {"electrons_per_atom": 3.2, "centre_eV": -2.99, "lower_mark_eV": -4.9, "upper_mark_eV": -1.2}}, "states_at_the_fermi_level_per_eV_per_atom": 0.68, "mean_states_per_eV_per_atom_in_ranges_from_the_fermi_level": {"−1.5 to 0 eV": 0.81, "−0.3 to 0 eV": 0.6, "0 to 0.3 eV": 0.98, "0 to 1.5 eV": 0.83}, "shares_at_the_fermi_level_percent": {"Fe 3d": 41, "La 5d": 22, "Y 4d": 20, "Si 3p": 6, "La 4f": 2, "the rest": 9}, "states_at_the_fermi_level_per_eV_per_atom_of_its_element": {"La 5d": 0.9, "La 4f": 0.077, "Y 4d": 0.82, "Fe 3d": 0.84, "Si 3p": 0.12}}, "ground_state": {"method": "r²SCAN", "program": "our DFT code", "energy_above_hull_meV_per_atom": 81, "magnetic_order": "antiferromagnetic"}, "notes_on_the_results": {"notes": ["Within 1.5 eV of the Fermi level the density of states, per eV and atom and averaged over about 0.1 eV, is highest (1.44) at −1.05 eV. It stays above half of that from −1.33 to −0.73 eV. Within 1.5 eV of the Fermi level it is lowest (0.57) at −0.40 eV.", "The remaining notes are on the crystal's structure and ground state.", "In its magnetic order, a distortion strains the crystal by up to 0.8%, which is averaged out in the structure that is given."]}, "run_times": {"this_property": ["Our DFT code, r²SCAN single point with density of states (12 atoms, 180 k-points, 1,320-point k-mesh for the density of states, spin-polarised): 2.5 min on 16 vCPUs (AMD EPYC)."]}}